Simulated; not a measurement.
{"formula": "Li2Si2O5", "space_group": "Ccc2", "property": "infrared spectrum", "method": {"name": "r²SCAN, from the harmonic vibrations at Γ and the Born charges", "program": "dft", "known_error": "In our tests of r²SCAN on 200 measured infrared and Raman lines of 41 crystals, half of the frequencies were within 1.6% and nine in ten within 7%, soft ones worst, but no intensity was compared with a measurement."}, "notes": ["By symmetry, the optical modes are 13A2, seen in Raman spectra alone; and 12A1 + 13B1 + 13B2, seen in both Raman and infrared spectra.", "Only a few kinds of bond are examined in naming a mode's motion, so it may also stretch others.", "The lines are at their harmonic, transverse frequencies. Stability away from Γ wasn't calculated. Intensities are areas, averaged over directions and for a mole of the formula as it's written. A relative one has the largest as 100, and is null where symmetry forbids the line. Brackets give the direction of the field that is absorbed. Only the main shares of the kinetic energy are given.", "The remaining notes are on the crystal's structure and ground state.", "The gap in r²SCAN is typically 20 to 30% too narrow, by our tests."], "caution": "Some of these results are doubtful; see the notes after them.", "structure": {"cell": {"a": 5.805, "b": 14.633, "c": 4.779}, "sites": [["Li", "8d", 0.1518, 0.0572, 0], ["Si", "8d", 0.1557, 0.3521, 0.5021], ["O", "4c", 0.25, 0.25, 0.5604], ["O", "8d", 0.0942, 0.3626, 0.1664], ["O", "8d", 0.169, 0.0713, 0.5972]], "relaxed_in": "r²SCAN", "starting_structure": "a measured one from the Crystallography Open Database"}, "values": {"infrared_active_lines": 38, "strongest_line_cm-1": 934, "its_intensity_km_per_mol": 958, "total_intensity_km_per_mol": 5932, "highest_polar_longitudinal_frequency_cm-1": 1265, "lines": [{"frequency_cm-1": 131, "symmetry": "A2", "relative_intensity": null, "raman_active": true, "kinetic_energy": "O 77%, Si 17%"}, {"frequency_cm-1": 137, "symmetry": "B2 (∥ b)", "relative_intensity": 0, "raman_active": true, "kinetic_energy": "O 74%, Si 22%"}, {"frequency_cm-1": 142, "symmetry": "B1 (∥ a)", "relative_intensity": 0, "raman_active": true, "kinetic_energy": "O 80%, Si 17%"}, {"frequency_cm-1": 156, "symmetry": "B2 (∥ b)", "relative_intensity": 0, "raman_active": true, "kinetic_energy": "O 74%, Si 23%"}, {"frequency_cm-1": 194, "symmetry": "A1 (∥ c)", "relative_intensity": 0, "raman_active": true, "kinetic_energy": "O 88%"}, {"frequency_cm-1": 230, "symmetry": "A2", "relative_intensity": null, "raman_active": true, "kinetic_energy": "O 79%, Si 16%"}, {"frequency_cm-1": 237, "symmetry": "B2 (∥ b)", "relative_intensity": 0, "raman_active": true, "kinetic_energy": "O 70%, Si 18%"}, {"frequency_cm-1": 248, "symmetry": "B1 (∥ a)", "relative_intensity": 0, "raman_active": true, "kinetic_energy": "O 78%"}, {"frequency_cm-1": 265, "symmetry": "A1 (∥ c)", "relative_intensity": 0, "raman_active": true, "kinetic_energy": "O 77%, Li 16%"}, {"frequency_cm-1": 287, "symmetry": "A2", "relative_intensity": null, "raman_active": true, "kinetic_energy": "O 52%, Li 28%, Si 20%"}, {"frequency_cm-1": 321, "symmetry": "B1 (∥ a)", "relative_intensity": 2, "raman_active": true, "kinetic_energy": "O 40%, Li 36%, Si 24%"}, {"frequency_cm-1": 328, "symmetry": "B1 (∥ a)", "relative_intensity": 2, "raman_active": true, "kinetic_energy": "O 53%, Li 35%"}, {"frequency_cm-1": 346, "symmetry": "A2", "relative_intensity": null, "raman_active": true, "kinetic_energy": "O 85%"}, {"frequency_cm-1": 358, "symmetry": "A1 (∥ c)", "relative_intensity": 0, "raman_active": true, "kinetic_energy": "O 68%, Li 16%, Si 16%"}, {"frequency_cm-1": 360, "symmetry": "B2 (∥ b)", "relative_intensity": 5, "raman_active": true, "kinetic_energy": "O 67%, Li 25%"}, {"frequency_cm-1": 383, "symmetry": "B2 (∥ b)", "relative_intensity": 0, "raman_active": true, "kinetic_energy": "Li 82%"}, {"frequency_cm-1": 392, "symmetry": "B1 (∥ a)", "relative_intensity": 2, "raman_active": true, "kinetic_energy": "O 55%, Li 33%"}, {"frequency_cm-1": 394, "symmetry": "A1 (∥ c)", "relative_intensity": 30, "raman_active": true, "kinetic_energy": "O 54%, Li 42%"}, {"frequency_cm-1": 400, "symmetry": "B1 (∥ a)", "relative_intensity": 7, "raman_active": true, "kinetic_energy": "O 58%, Li 37%"}, {"frequency_cm-1": 402, "symmetry": "A2", "relative_intensity": null, "raman_active": true, "kinetic_energy": "Li 56%, O 43%"}, {"frequency_cm-1": 404, "symmetry": "A1 (∥ c)", "relative_intensity": 0, "raman_active": true, "kinetic_energy": "Li 83%, O 16%"}, {"frequency_cm-1": 416, "symmetry": "A1 (∥ c)", "relative_intensity": 0, "raman_active": true, "kinetic_energy": "O 62%, Li 25%"}, {"frequency_cm-1": 417, "symmetry": "A2", "relative_intensity": null, "raman_active": true, "kinetic_energy": "O 85%"}, {"frequency_cm-1": 424, "symmetry": "B2 (∥ b)", "relative_intensity": 26, "raman_active": true, "kinetic_energy": "Li 52%, O 44%"}, {"frequency_cm-1": 439, "symmetry": "B1 (∥ a)", "relative_intensity": 0, "raman_active": true, "kinetic_energy": "Li 70%, O 27%"}, {"frequency_cm-1": 452, "symmetry": "A2", "relative_intensity": null, "raman_active": true, "kinetic_energy": "Li 76%, O 15%"}, {"frequency_cm-1": 457, "symmetry": "B2 (∥ b)", "relative_intensity": 13, "raman_active": true, "kinetic_energy": "Li 72%"}, {"frequency_cm-1": 470, "symmetry": "A1 (∥ c)", "relative_intensity": 41, "raman_active": true, "kinetic_energy": "O 45%, Si 38%, Li 17%"}, {"frequency_cm-1": 473, "symmetry": "B2 (∥ b)", "relative_intensity": 16, "raman_active": true, "kinetic_energy": "O 66%, Si 26%"}, {"frequency_cm-1": 476, "symmetry": "B1 (∥ a)", "relative_intensity": 59, "raman_active": true, "kinetic_energy": "Li 48%, O 37%"}, {"frequency_cm-1": 496, "symmetry": "A2", "relative_intensity": null, "raman_active": true, "kinetic_energy": "Li 66%, O 28%"}, {"frequency_cm-1": 539, "symmetry": "A1 (∥ c)", "relative_intensity": 17, "raman_active": true, "kinetic_energy": "O 45%, Li 37%, Si 18%"}, {"frequency_cm-1": 548, "symmetry": "B1 (∥ a)", "relative_intensity": 0, "raman_active": true, "kinetic_energy": "O 49%, Si 32%, Li 18%"}, {"frequency_cm-1": 548, "symmetry": "B2 (∥ b)", "relative_intensity": 0, "raman_active": true, "kinetic_energy": "O 57%, Li 25%, Si 18%"}, {"frequency_cm-1": 558, "symmetry": "A1 (∥ c)", "relative_intensity": 5, "raman_active": true, "kinetic_energy": "Li 51%, O 35%"}, {"frequency_cm-1": 570, "symmetry": "A2", "relative_intensity": null, "raman_active": true, "kinetic_energy": "Li 47%, O 31%, Si 22%"}, {"frequency_cm-1": 621, "symmetry": "B2 (∥ b)", "relative_intensity": 21, "raman_active": true, "kinetic_energy": "O 51%, Si 43%"}, {"frequency_cm-1": 662, "symmetry": "A2", "relative_intensity": null, "raman_active": true, "kinetic_energy": "Si 68%, O 32%"}, {"frequency_cm-1": 759, "symmetry": "B1 (∥ a)", "relative_intensity": 17, "raman_active": true, "kinetic_energy": "Si 67%, O 32%", "motion": "stretches Si–O"}, {"frequency_cm-1": 769, "symmetry": "A2", "relative_intensity": null, "raman_active": true, "kinetic_energy": "Si 68%, O 30%", "motion": "stretches Si–O"}, {"frequency_cm-1": 783, "symmetry": "A1 (∥ c)", "relative_intensity": 9, "raman_active": true, "kinetic_energy": "Si 80%, O 19%", "motion": "stretches Si–O"}, {"frequency_cm-1": 932, "symmetry": "B2 (∥ b)", "relative_intensity": 0, "raman_active": true, "kinetic_energy": "O 78%, Si 22%", "motion": "stretches Si–O"}, {"frequency_cm-1": 934, "symmetry": "A1 (∥ c)", "relative_intensity": 100, "raman_active": true, "kinetic_energy": "O 78%, Si 22%", "motion": "stretches Si–O"}, {"frequency_cm-1": 959, "symmetry": "B1 (∥ a)", "relative_intensity": 13, "raman_active": true, "kinetic_energy": "O 91%", "motion": "stretches Si–O"}, {"frequency_cm-1": 1013, "symmetry": "A2", "relative_intensity": null, "raman_active": true, "kinetic_energy": "O 81%, Si 18%", "motion": "stretches Si–O"}, {"frequency_cm-1": 1016, "symmetry": "B1 (∥ a)", "relative_intensity": 95, "raman_active": true, "kinetic_energy": "O 67%, Si 33%", "motion": "stretches Si–O"}, {"frequency_cm-1": 1037, "symmetry": "A2", "relative_intensity": null, "raman_active": true, "kinetic_energy": "O 61%, Si 39%", "motion": "stretches Si–O"}, {"frequency_cm-1": 1042, "symmetry": "B2 (∥ b)", "relative_intensity": 58, "raman_active": true, "kinetic_energy": "O 60%, Si 40%", "motion": "stretches Si–O"}, {"frequency_cm-1": 1108, "symmetry": "A1 (∥ c)", "relative_intensity": 7, "raman_active": true, "kinetic_energy": "O 59%, Si 40%", "motion": "stretches Si–O"}, {"frequency_cm-1": 1130, "symmetry": "B1 (∥ a)", "relative_intensity": 0, "raman_active": true, "kinetic_energy": "O 79%, Si 20%", "motion": "stretches Si–O"}, {"frequency_cm-1": 1175, "symmetry": "B2 (∥ b)", "relative_intensity": 72, "raman_active": true, "kinetic_energy": "O 80%, Si 20%", "motion": "stretches Si–O"}]}, "ground_state": {"method": "r²SCAN", "program": "dft", "energy_above_hull_meV_per_atom": 0, "magnetic_order": "none"}, "notes_on_the_results": {"notes": ["The second strongest line, at 1016 cm⁻¹, is 95% as strong as the strongest, so a small error could make them change places.", "The Born charges, as means over directions and each element's atoms, are 1.04 for Li, 3.15 for Si and −1.68 for O. A line's dipole needn't follow from the mean Born charges, since their principal values run from −3.07 to −1.04 for O."]}, "run_times": {"this_property": ["r²SCAN DFPT Γ-point phonons, permittivity and Born charges with their ground state (18 atoms, 48 k-points, further k-points of its own for the field's response): 1.8 min on 4 vCPUs (Intel Xeon Platinum 8259CL)."]}}